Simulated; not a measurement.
{"formula": "Bi3BO6", "space_group": "Pnma", "property": "relaxed structure and formation energy", "method": {"name": "r²SCAN", "program": "dft", "known_error": "On oxides and halides in our tests, it missed measured formation enthalpies by 0.07 eV per atom and volumes by 1% on average. Its competing phases and elements may have used any of our builds. Put on one zero, their energies agreed within 0.13 meV per atom in nine of ten, but about one magnetic run in fifty ended in another state."}, "notes": ["The values with spin–orbit coupling rest on a further run, with no atom moved. All the others leave it out. In our tests on four compounds of Pb, formation energies lay 0.12 eV per atom below measured enthalpies on average without the coupling, and 0.03 below with it.", "The hull is built from a list of measured and predicted phases of these elements, in the same method. Most of those were relaxed by a learned potential and then loosely by DFT, which in a few left the potential's cell as it was.", "Without spin–orbit coupling, which lowers free atoms of Tl, Pb, Bi and Po, the cohesive energy is too high.", "A label such as Bi1 counts that element's sites, in the structure's order.", "The formation energy is relative to rhombohedral Bi, α-rhombohedral B and O₂ molecules.", "Our list of phases has no other structure of this formula, so none was compared.", "The relaxed crystal is itself among the listed phases, one from the Materials Project.", "With spin–orbit coupling a gap in r²SCAN is usually too narrow, so it needn't be nearer the real one than the gap without."], "caution": "Some of these results are doubtful; see the notes after them.", "values": {"formation_energy_eV_per_atom": -1.559, "energy_above_hull_meV_per_atom": 85, "cohesive_energy_eV_per_atom": 4.57, "band_gap_eV": 2.58, "gap_is_direct": false, "least_direct_gap_eV": 2.81, "density_g_per_cm3": 8.21, "volume_Å3_per_atom": 14.83, "magnetic_order": "none", "formation_energy_with_spin_orbit_eV_per_atom": -1.422, "band_gap_with_spin_orbit_eV": 2.16, "least_direct_gap_with_spin_orbit_eV": 2.28, "dimensions_of_bonding": 3, "is_polar": false, "nearest_neighbours_Å": {"B–O": 1.43, "Bi–O": 2.07}, "neighbours": {"Bi1": "3 O (2 at 2.07 and 1 at 2.24 Å) [BiO₃ trigonal pyramid]", "Bi2": "6 O at 2.22 to 2.47 Å", "B": "4 O (1 at 1.43, 2 at 1.49 and 1 at 1.56 Å)", "O1 and O4": "1 B at 1.43 to 1.49 Å and 2 Bi at 2.22 to 2.44 Å", "O2": "1 B at 1.56 Å and 3 Bi (1 at 2.24 and 2 at 2.46 Å)", "O3": "3 Bi (1 at 2.07, 1 at 2.31 and 1 at 2.47 Å)"}, "shortest_distances_of_other_pairs_Å": {"Bi–Bi": 3.72}, "lowest_mixture_of_other_formulas": [{"formula": "Bi4O3(BO3)2", "space_group": "P2_1/c", "share_of_atoms": 0.75, "formation_energy_eV_per_atom": -1.764, "structure_is_from": "the Materials Project"}, {"formula": "Bi2O3", "space_group": "P2_1/c", "share_of_atoms": 0.25, "formation_energy_eV_per_atom": -1.284, "structure_is_from": "the Materials Project"}], "energy_above_that_mixture_meV_per_atom": 85}, "structure": {"cell": {"a": 13.12, "b": 9.633, "c": 4.695}, "sites": [["Bi", "4c", 0.0663, 0.25, -0.0211], ["Bi", "8d", 0.1359, 0.5555, 0.5333], ["B", "4c", 0.3033, 0.25, 0.5775], ["O", "4c", 0.3026, 0.25, 0.2725], ["O", "4c", 0.4112, 0.25, 0.7189], ["O", "8d", 0.0363, 0.0951, 0.2718], ["O", "8d", 0.2578, 0.1198, 0.6907]], "relaxed_in": "r²SCAN", "before_relaxation": {"source": "a calculated one from the Alexandria database", "space_group": "Pnma", "cell": {"a": 12.529, "b": 9.781, "c": 4.999}, "sites": [["Bi", "4c", 0.0703, 0.25, 0.0097], ["Bi", "8d", 0.1385, 0.5617, 0.5024], ["B", "4c", 0.287, 0.25, 0.5565], ["O", "4c", 0.2807, 0.25, 0.2675], ["O", "4c", 0.4025, 0.25, 0.6787], ["O", "8d", 0.0312, 0.09, 0.2808], ["O", "8d", 0.2382, 0.1224, 0.6764]]}}, "notes_on_the_results": {"notes": ["DFT reaches this structure both by itself and after a learned potential has taken the relaxation's first steps. No distortion of lower symmetry was looked for, except any that an order of spins or orbitals brings, so the crystal may be unstable against one.", "Through its 3 O, Bi1 shares corners with 6 Bi (Bi–O–Bi 118 to 134°) and 1 B. Through its 6 O, Bi2 shares edges with 2 Bi and 1 B, and corners with 5 Bi (Bi–O–Bi 116 to 134°) and 2 B. Through its 4 O, B shares edges with 2 Bi, and corners with 5 Bi.", "No moments survive from a start with parallel spins.", "The band gap is indirect, from Γ to a point near k = (0, 0.21, 0.37). The least direct gap lies at a point near k = (0, 0, 0.28). Here k is in the reciprocal axes of the conventional cell.", "Its band edges weren't searched for again with spin–orbit coupling, so its gap with that may be too wide.", "Without spin–orbit coupling, a wide gap in r²SCAN of an oxide of Bi is typically within about 10% of the measured edge of absorption."]}, "run_times": {"relaxation_and_ground_state": ["The learned potential PET-MAD, first guess at the structure, which DFT may not use (40 atoms): 14 s on 4 vCPUs (Intel Xeon).", "r²SCAN single point, 3 runs (40 atoms): from 13 s (16 k-points, spin-polarised) to 28 s (72 k-points) on 16 vCPUs (AMD EPYC), summing to 58 s.", "r²SCAN single point (40 atoms, 12 k-points): 29 s on 4 vCPUs (Intel Xeon).", "r²SCAN relaxation, 2 runs (40 atoms): 15 s (12 k-points, 8 steps) and 22 s (16 k-points, 10 steps) on 16 vCPUs (AMD EPYC).", "r²SCAN single point with band energies, 4 runs (40 atoms, 16 k-points): from 14 s (bands at 17 k-points) to 39 s (bands at 59 k-points) on 16 vCPUs, summing to 97 s.", "r²SCAN+SOC single point with band energies (40 atoms, 12 k-points, bands at 14 k-points): 56 s on 16 vCPUs (Intel Xeon).", "Together these used 69 vCPU-minutes."]}}